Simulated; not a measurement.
{"formula": "Mg3Ni9GeC2", "space_group": "P-3m1", "property": "Bader charges", "method": {"name": "r²SCAN, with Bader's analysis of the density", "program": "our DFT code", "known_error": "In our tests on over 100 crystals, our DFT code's and VASP's mean charges of an element differed by 0.01 e in the median, and by about 0.3 e at most, in perchlorates, where our DFT code's match a calculation with all the electrons."}, "notes": ["Sites are numbered by element in the order of the structure's list, and are given only where an element's atoms differ by 0.05 e or more.", "A Bader charge is not an oxidation state: in a salt it's usually smaller, and in an alloy it also counts how the atoms share the space.", "Our own script averages the atoms' charges, and gives any maximum of the density on a bond between two like atoms of a non-metal or metalloid to those atoms.", "Electrons between the atoms, as in an electride, count as an atom's unless the density has a maximum there."], "structure": {"cell": {"a": 5.133, "c": 8.017}, "sites": [["Mg", "1a", 0, 0, 0], ["Mg", "2d", "1/3", "2/3", 0.3982], ["Ni", "3e", 0.5, 0, 0], ["Ni", "6i", 0.1633, 0.8367, 0.7275], ["Ge", "1b", 0, 0, 0.5], ["C", "2d", "1/3", "2/3", 0.8556]], "relaxed_in": "r²SCAN", "starting_structure": "a calculated one from the Alexandria database"}, "values": {"mean_charges_e": {"Mg": 1.6, "Ni": -0.25, "Ge": -0.42, "C": -1.08}, "charges_of_unlike_sites_e": {"Ni1": 0.04, "Ni2": -0.39}, "mean_basin_volumes_Å3": {"Mg": 5.9, "Ni": 14.6, "Ge": 17.7, "C": 8.0}}, "ground_state": {"method": "r²SCAN", "program": "our DFT code", "energy_above_hull_meV_per_atom": 81, "magnetic_order": "none"}, "run_times": {"this_property": ["Our DFT code, r²SCAN single point with Bader charges (15 atoms, 600 k-points): 33 s on 16 vCPUs (Intel Xeon)."]}}